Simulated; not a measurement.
{"formula": "YbPdSn", "space_group": "P-62m", "property": "orbital make-up of the electronic states", "method": {"name": "r²SCAN, with Löwdin's projections of the states", "program": "our DFT code", "known_error": "In our tests on 61 crystals, our DFT code and VASP agreed within 0.05 eV on a centre and 1 point on a share nine times in ten, but another choice of orbitals often changes a share by 10 to 60% of itself, and typically moves a centre by 0.1 eV, or by 0.3 for an early metal's d and 0.7 for a metal's p."}, "notes": ["Our DFT code projects the states on free atoms' orbitals, made orthogonal by Löwdin's method, and our own script averages over energy, so counts and shares are approximate.", "A shell's centre is the mean energy of the middle 80% of its filled states, over all its element's atoms, and its marks are the means around their 10% and 90% points. Its count includes its share of the bonds, so a formally empty shell has one too.", "Energies are from the Fermi level, and states are counted down to −12 eV, or −17 for Yb 5d, Sn 5s and Sn 5p. A shell may have gaps between its marks, so its centre is a mean and needn't be a level. Weight in a distant band can pull a mark far out, and the centre too.", "Densities of states are of both spins, and are converged to about 5%, except beside narrow peaks and in dips. Those at the Fermi level are averaged over about 0.1 eV, so beside a steep edge they take in its tail.", "The rest of the states lies in shells that aren't named, such as most elements' outer s, or in no orbital, as between the atoms. Most metals' empty p shells aren't projected on, so their neighbours' counts and shares take in part of that weight.", "The d shell of Yb is wide enough to take in part of the neighbours' states, so its weight in the filled states and at the Fermi level can be too high.", "These states are calculated without spin–orbit coupling, which would split Sn 5p and Yb 4f.", "The remaining notes are on the crystal's structure and ground state.", "A real form can lie above another if it is made at high pressure or temperature. DFT can also misrank two forms, as r²SCAN puts rutile above anatase, and hcp Co above bcc.", "r²SCAN binds trivalent Yb too weakly, by about 0.6 eV for each Yb atom beyond its usual error, and divalent YbCl₂ by 0.4, in our tests against measurement. It also puts Yb's filled 4f levels too high, which narrows the gap of a compound of divalent Yb or closes it."], "caution": "The crystal's structure or ground state is in some doubt; see the notes after the results.", "values": {"filled_shells": {"Yb 5d": {"electrons_per_atom": 1.9, "centre_eV": -3.33, "lower_mark_eV": -8.1, "upper_mark_eV": -0.5}, "Yb 4f": {"electrons_per_atom": 13.7, "centre_eV": -0.3, "lower_mark_eV": -0.4, "upper_mark_eV": -0.2}, "Pd 4d": {"electrons_per_atom": 9.3, "centre_eV": -3.39, "lower_mark_eV": -4.4, "upper_mark_eV": -2.2}, "Sn 5s": {"electrons_per_atom": 1.2, "centre_eV": -7.68, "lower_mark_eV": -9.3, "upper_mark_eV": -2.9}, "Sn 5p": {"electrons_per_atom": 2.7, "centre_eV": -2.77, "lower_mark_eV": -5.2, "upper_mark_eV": -0.6}}, "states_at_the_fermi_level_per_eV_per_atom": 1.07, "mean_states_per_eV_per_atom_in_ranges_from_the_fermi_level": {"−1.5 to 0 eV": 3.45, "−0.3 to 0 eV": 8.36, "0 to 0.3 eV": 0.74, "0 to 1.5 eV": 0.41}, "shares_at_the_fermi_level_percent": {"Yb 4f": 54, "Sn 5p": 19, "Yb 5d": 16, "Pd 4d": 6, "Sn 5s": 1, "the rest": 4}, "states_at_the_fermi_level_per_eV_per_atom_of_its_element": {"Yb 5d": 0.52, "Yb 4f": 1.74, "Pd 4d": 0.18, "Sn 5s": 0.026, "Sn 5p": 0.62}}, "structure": {"cell": {"a": 7.631, "c": 3.859}, "sites": [["Yb", "3f", 0.4035, 0, 0], ["Pd", "1a", 0, 0, 0], ["Pd", "2d", "1/3", "2/3", 0.5], ["Sn", "3g", 0.7359, 0, 0.5]], "relaxed_in": "r²SCAN", "starting_structure": "a calculated one from the Materials Project"}, "ground_state": {"method": "r²SCAN", "program": "our DFT code", "energy_above_hull_meV_per_atom": 19, "magnetic_order": "none"}, "notes_on_the_results": {"notes": ["Within 1.5 eV of the Fermi level the density of states, per eV and atom and averaged over about 0.1 eV, is highest (20.15) at −0.30 eV. It stays above half of that from −0.38 to −0.18 eV. Within 1.5 eV of the Fermi level it is lowest (0.23) at +1.05 eV.", "The remaining notes are on the crystal's structure and ground state.", "The crystal lies 19 meV per atom above another structure of this formula, one from the Materials Project in space group Pnma.", "Spin–orbit coupling takes the ground state's density of states at the Fermi level from 1.07 to 2.15 per eV per atom. So large a change may come from a sharp peak, and is then unreliable."]}, "run_times": {"this_property": ["Our DFT code, r²SCAN single point with density of states (9 atoms, 324 k-points, 1,700-point k-mesh for the density of states): 36 s on 16 vCPUs (AMD EPYC)."]}}